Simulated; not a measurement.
{"formula": "Ni8GaP2", "space_group": "P-1", "property": "relaxed structure and formation energy", "method": {"name": "r²SCAN", "program": "dft", "known_error": "On alloys and other crystals with few anions or none in our tests, it missed measured formation enthalpies by 0.05 eV per atom and volumes by 1.5% on average. Its competing phases and elements may have used any of our builds. Put on one zero, their energies agreed within 0.13 meV per atom in nine of ten, but about one magnetic run in fifty ended in another state."}, "notes": ["A learned potential took the relaxation's first steps, and DFT finished it. No distortion of lower symmetry was looked for, except any that an order of spins or orbitals brings, so the crystal may be unstable against one.", "The hull is built from a list of measured and predicted phases of these elements, in the same method. Most of those were relaxed by a learned potential and then loosely by DFT, which in a few left the potential's cell as it was.", "In our tests the cohesive energies of 22 transition metals missed by 0.4 eV per atom on average, and a compound carries its elements' errors in proportion.", "The states at the Fermi level are averaged over about 0.1 eV.", "A label such as Ni1 counts that element's sites, in the structure's order.", "Our list of phases has no other structure of this formula, so none was compared."], "values": {"formation_energy_eV_per_atom": -0.382, "energy_above_hull_meV_per_atom": 63, "cohesive_energy_eV_per_atom": 4.64, "band_gap_eV": 0.0, "states_at_fermi_level_per_eV_per_atom": 0.6, "unenhanced_sommerfeld_coefficient_mJ_per_K2_per_mol_of_atoms": 1.41, "density_g_per_cm3": 8.29, "volume_Å3_per_atom": 10.94, "magnetic_order": "none", "dimensions_of_bonding": 3, "is_polar": false, "nearest_neighbours_Å": {"Ni–P": 2.17, "Ni–Ga": 2.43}, "neighbours": {"Ni1": "3 P (1 at 2.22, 1 at 2.31 and 1 at 2.42 Å), 8 Ni at 2.41 to 2.68 Å and 1 Ga at 2.45 Å", "Ni2": "2 P at 2.19 and 2.24 Å, 8 Ni at 2.41 to 2.68 Å and 1 Ga at 2.44 Å [1 more P at 3.00 Å]", "Ni3": "2 P at 2.17 and 2.21 Å, 7 Ni at 2.32 to 2.60 Å and 2 Ga at 2.43 and 2.98 Å [1 more Ni at 2.96 Å]", "Ni4": "2 P at 2.28 and 2.74 Å, 9 Ni at 2.49 to 2.68 Å and 2 Ga at 2.50 and 2.58 Å [1 more P at 3.16 Å]", "Ga": "12 Ni (10 at 2.43 to 2.58 and 2 at 2.98 Å) [distorted icosahedron]", "P": "9 Ni (8 at 2.17 to 2.42 and 1 at 2.74 Å)"}, "lowest_mixture_of_other_formulas": [{"formula": "Ni5GaP", "space_group": "P4/mmm", "share_of_atoms": 0.636, "formation_energy_eV_per_atom": -0.449, "structure_is_by_analogy": true}, {"formula": "Ni3P", "space_group": "I-4", "share_of_atoms": 0.364, "formation_energy_eV_per_atom": -0.438, "structure_is_from": "the Materials Project"}], "energy_above_that_mixture_meV_per_atom": 63}, "structure": {"cell": {"a": 4.325, "b": 4.91, "c": 6.421, "alpha": 109.91, "beta": 104.7, "gamma": 97.61}, "sites": [["Ni", "2i", 0.1496, 0.8997, 0.3572], ["Ni", "2i", 0.2043, 0.4249, 0.3762], ["Ni", "2i", 0.2485, 0.5794, 0.9752], ["Ni", "2i", 0.3856, 0.8986, 0.7664], ["Ga", "1a", 0, 0, 0], ["P", "2i", 0.3831, 0.3116, 0.6801]], "relaxed_in": "r²SCAN", "before_relaxation": {"source": "a calculated one from the Alexandria database", "space_group": "P-1", "cell": {"a": 4.359, "b": 4.984, "c": 6.482, "alpha": 109.98, "beta": 104.32, "gamma": 97.85}, "sites": [["Ni", "2i", 0.1473, 0.8964, 0.3565], ["Ni", "2i", 0.204, 0.4224, 0.378], ["Ni", "2i", 0.2492, 0.5802, 0.9726], ["Ni", "2i", 0.3864, 0.8983, 0.7648], ["Ga", "1a", 0, 0, 0], ["P", "2i", 0.3884, 0.3086, 0.6803]]}}, "notes_on_the_results": {"notes": ["Through its 3 P, Ni1 shares edges with 2 Ni, and corners with 20 Ni (Ni–P–Ni 62 to 159°). Through their 2 P, Ni2 and Ni3 each share an edge with 1 Ni, and corners with 14 Ni (Ni–P–Ni 60 to 159°). Through its 2 P, Ni4 shares corners with 16 Ni (Ni–P–Ni 60 to 156°). That count leaves out Ga.", "The formation energy is relative to ferromagnetic fcc Ni, α-Ga and black P (measured enthalpies usually start from red P or else from white P, which lies higher).", "No lower state came from starting with parallel or opposed spins."]}, "run_times": {"relaxation_and_ground_state": ["The learned potential PET-OMat, first guess at the structure, which DFT may not use (11 atoms): 19 s on 4 vCPUs (AMD EPYC).", "r²SCAN single point (11 atoms, 84 k-points, spin-polarised): 25 s on 4 vCPUs (Intel Xeon).", "r²SCAN single point, 12 runs: from 7 s (11 atoms, 300 k-points, light settings) to 47 s (22 atoms, 168 k-points, spin-polarised, light settings) on 16 vCPUs, summing to 4.4 min.", "r²SCAN relaxation (11 atoms, 330 k-points, 6 steps): 17 s on 16 vCPUs (AMD EPYC).", "r²SCAN single point with band energies (11 atoms, 420 k-points, bands at 1,024 k-points): 29 s on 16 vCPUs (AMD EPYC).", "Together these used 85 vCPU-minutes."]}}